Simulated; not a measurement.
{"formula": "BaNi2P3", "space_group": "Cmcm", "property": "electric field gradients and quadrupole couplings", "method": {"name": "r²SCAN", "program": "our DFT code", "known_error": "In our tests on 74 crystals, 83 quadrupole couplings of various elements lay typically 10% from the measured ones, and within 25% four times in five, though small ones can be far off."}, "notes": ["The gradients are for atoms at rest. Vzz is the tensor's principal value of largest size. A coupling is the size of eQVzz/h, for the isotope's tabulated quadrupole moment Q (Stone, IAEA, INDC(NDS)-0833, 2021). A site's number counts its element's sites in the structure's order.", "The gradient at Ni is less sure than the known error says. In our repeats of gradients over 0.3 × 10²¹ V/m² that passed our other checks, our DFT code's and VASP's sizes differed by over a quarter at 17 of 48 sites of Ni and 12 of 44 of Ir, against 4% of all others."], "caution": "Some of these results are doubtful; see the notes after them.", "structure": {"cell": {"a": 7.266, "b": 11.329, "c": 5.652}, "sites": [["Ba", "4c", 0, 0.2159, 0.25], ["Ni", "8e", 0.3231, 0, 0], ["P", "4c", 0, 0.5949, 0.25], ["P", "8g", 0.1452, 0.9033, 0.25]], "relaxed_in": "r²SCAN", "starting_structure": "a calculated one from the Alexandria database"}, "values": {"sites": {"Ba": {"Vzz_1e21_V_per_m2": -4.06, "asymmetry": 0.2, "Vzz_axis": "along c", "isotope": "137Ba", "quadrupole_coupling_size_MHz": 23.2, "highest_NQR_line_MHz": 11.7}, "Ni": {"Vzz_1e21_V_per_m2": 5.76, "asymmetry": 0.52, "isotope": "61Ni", "quadrupole_coupling_size_MHz": 22.6, "highest_NQR_line_MHz": 11.8}, "P1": {"Vzz_1e21_V_per_m2": 2.45, "asymmetry": 0.53}, "P2": {"Vzz_1e21_V_per_m2": 3.06, "asymmetry": 0.8}}}, "ground_state": {"method": "r²SCAN", "program": "our DFT code", "energy_above_hull_meV_per_atom": 0, "magnetic_order": "none"}, "notes_on_the_results": {"notes": ["At Ni, P1 and P2, a coarser mesh of k-points may change the gradient by up to a quarter, or by 0.04 × 10²¹ V/m² where it is small.", "Where the asymmetry is near 1, Vzz's sign and axis say little.", "The remaining notes are on the crystal's structure and ground state.", "Learned potentials relaxed some other structures of this formula and put them higher, and DFT didn't calculate them, so one may still be lower."]}, "run_times": {"this_property": ["Our DFT code, r²SCAN single point with electric field gradients (12 atoms, 768 k-points): 15 s on 16 vCPUs (AMD EPYC).", "Our DFT code, r²SCAN single point with electric field gradients (12 atoms, 360 k-points): 29 s on 4 vCPUs (AMD EPYC).", "Together these used 5.9 vCPU-minutes."]}}